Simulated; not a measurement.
{"formula": "Mg30CoHfO32", "space_group": "P4/mmm", "property": "electric field gradients and quadrupole couplings", "method": {"name": "r²SCAN+U (U = 2.3 eV on Co)", "program": "dft", "known_error": "In our tests on 74 crystals, none a known magnet or with a U, 83 quadrupole couplings lay typically 10% from the measured ones, but small ones can be far off, and in four salts with nearly degenerate d orbitals Fe's Mössbauer splittings were mostly 1.6 to 3 times too large."}, "notes": ["The gradients are for atoms at rest. Vzz is the tensor's principal value of largest size. A coupling is the size of eQVzz/h, for the isotope's tabulated quadrupole moment Q (Stone, IAEA, INDC(NDS)-0833, 2021). A site's number counts its element's sites in the structure's order.", "Spin–orbit coupling is left out, which can move the gradients at and beside Hf. In our tests it moved some heavy elements' by next to nothing, and Bi's in Bi₂Se₃ by over half.", "The remaining notes are on the crystal's structure and ground state.", "r²SCAN+U can choose the wrong magnetic order, or give one to a crystal that really has none."], "caution": "Some of these results are doubtful; see the notes after them.", "structure": {"cell": {"a": 8.456, "c": 8.468}, "sites": [["Mg", "1a", 0, 0, 0], ["Mg", "1c", 0.5, 0.5, 0], ["Mg", "2e", 0, 0.5, 0.5], ["Mg", "2f", 0, 0.5, 0], ["Mg", "4j", 0.2484, 0.2484, 0], ["Mg", "4k", 0.2411, 0.2411, 0.5], ["Mg", "8s", 0.2467, 0, 0.2515], ["Mg", "8t", 0.2451, 0.5, 0.2456], ["Co", "1b", 0, 0, 0.5], ["Hf", "1d", 0.5, 0.5, 0.5], ["O", "2g", 0, 0, 0.2378], ["O", "2h", 0.5, 0.5, 0.2415], ["O", "4i", 0, 0.5, 0.248], ["O", "4l", 0.2519, 0, 0], ["O", "4m", 0.2626, 0, 0.5], ["O", "4n", 0.2498, 0.5, 0], ["O", "4o", 0.2477, 0.5, 0.5], ["O", "8r", 0.2505, 0.2505, 0.2508]], "relaxed_in": "r²SCAN+U (U = 2.3 eV on Co)", "starting_structure": "a calculated one from the Materials Project"}, "values": {"sites": {"Mg1": {"Vzz_1e21_V_per_m2": -1.62, "asymmetry": 0.17, "isotope": "25Mg", "quadrupole_coupling_size_MHz": 7.78, "highest_NQR_line_MHz": 2.32}, "Mg2": {"Vzz_1e21_V_per_m2": -0.55, "asymmetry": 0.06, "isotope": "25Mg", "quadrupole_coupling_size_MHz": 2.65, "highest_NQR_line_MHz": 0.793}, "Mg3": {"Vzz_1e21_V_per_m2": -2.03, "asymmetry": 0.37, "isotope": "25Mg", "quadrupole_coupling_size_MHz": 9.78, "highest_NQR_line_MHz": 2.86}, "Mg4": {"Vzz_1e21_V_per_m2": 0.39, "asymmetry": 0.14, "isotope": "25Mg", "quadrupole_coupling_size_MHz": 1.87, "highest_NQR_line_MHz": 0.558}, "Mg5": {"Vzz_1e21_V_per_m2": -0.21, "asymmetry": 0.69, "isotope": "25Mg", "quadrupole_coupling_size_MHz": 0.993, "highest_NQR_line_MHz": 0.276}, "Mg6": {"Vzz_1e21_V_per_m2": 0.44, "asymmetry": 0.76, "isotope": "25Mg", "quadrupole_coupling_size_MHz": 2.12, "highest_NQR_line_MHz": 0.584}, "Mg7": {"Vzz_1e21_V_per_m2": -0.32, "asymmetry": 0.78, "isotope": "25Mg", "quadrupole_coupling_size_MHz": 1.54, "highest_NQR_line_MHz": 0.424}, "Mg8": {"Vzz_1e21_V_per_m2": 0.27, "asymmetry": 0.22, "isotope": "25Mg", "quadrupole_coupling_size_MHz": 1.31, "highest_NQR_line_MHz": 0.391}, "Co": {"Vzz_1e21_V_per_m2": 1.01, "asymmetry": 0.05, "Vzz_axis": "at right angles to c (towards a neighbouring O)", "isotope": "59Co", "quadrupole_coupling_size_MHz": 10.3, "highest_NQR_line_MHz": 2.21}, "Hf": {"Vzz_1e21_V_per_m2": -4.44, "asymmetry": 0.76, "isotope": "177Hf", "quadrupole_coupling_size_MHz": 362, "highest_NQR_line_MHz": 72.8}, "O1": {"Vzz_1e21_V_per_m2": 0.55, "asymmetry": 0.16, "isotope": "17O", "quadrupole_coupling_size_MHz": 0.337, "highest_NQR_line_MHz": 0.101}, "O2": {"Vzz_1e21_V_per_m2": -1.42, "asymmetry": 0.52, "isotope": "17O", "quadrupole_coupling_size_MHz": 0.879, "highest_NQR_line_MHz": 0.251}, "O3": {"Vzz_1e21_V_per_m2": -0.34, "asymmetry": 0.14, "isotope": "17O", "quadrupole_coupling_size_MHz": 0.211, "highest_NQR_line_MHz": 0.063}, "O4": {"Vzz_1e21_V_per_m2": -0.43, "asymmetry": 0.88, "isotope": "17O", "quadrupole_coupling_size_MHz": 0.268, "highest_NQR_line_MHz": 0.072}, "O5": {"Vzz_1e21_V_per_m2": 0.65, "asymmetry": 0.04, "isotope": "17O", "quadrupole_coupling_size_MHz": 0.401, "highest_NQR_line_MHz": 0.12}, "O6": {"Vzz_1e21_V_per_m2": 0.23, "asymmetry": 0.31, "isotope": "17O", "quadrupole_coupling_size_MHz": 0.143, "highest_NQR_line_MHz": 0.042}, "O7": {"Vzz_1e21_V_per_m2": -1.48, "asymmetry": 0.3, "isotope": "17O", "quadrupole_coupling_size_MHz": 0.917, "highest_NQR_line_MHz": 0.27}, "O8": {"Vzz_1e21_V_per_m2": 0.23, "asymmetry": 0.59, "isotope": "17O", "quadrupole_coupling_size_MHz": 0.14, "highest_NQR_line_MHz": 0.04}}}, "ground_state": {"method": "r²SCAN+U", "program": "dft", "energy_above_hull_meV_per_atom": 92, "magnetic_order": "ferromagnetic", "kind_of_order_is_decided_in_this_method": false}, "notes_on_the_results": {"notes": ["By Löwdin's projections, Co's d orbitals hold 7.97 electrons, and dxy + dx²−y² − (dxz + dyz)/2 − dz² is +0.01, with z along the axis of Vzz. These counts move charge from anions to cations, so they compare only between sites with like neighbours, and to about 0.03 electron. A positive imbalance makes Vzz more positive, but uneven p orbitals, which aren't counted, often outweigh it.", "The gradients are those of the magnetic state, whose order, uneven filling of the orbitals or slight distortion can give a site a gradient or an asymmetry that the structure's symmetry forbids. Where it makes a site's atoms differ, the largest is given. Vzz runs from −2.03 to −1.35 at Mg3, from −0.23 to +0.39 at Mg4, from −0.32 to −0.18 at Mg7, from +0.18 to +0.27 at Mg8, from −0.34 to +0.22 at O3, from −0.43 to −0.28 at O4, from +0.63 to +0.65 at O5 and from −1.48 to −1.15 at O7. An NQR line leaves out the hyperfine field of that order, which would split it.", "Where the asymmetry is near 1, Vzz's sign and axis say little.", "The remaining notes are on the crystal's structure and ground state.", "The lowest calculated mixture of competing phases rests on the fitted energy of Co, with which that metal's compounds are usually off by 0.1 eV for each of its atoms, and seldom by over 0.3. Alloys and other metal-rich compounds of Co are left out in r²SCAN+U, and one of them might lower the mixture.", "The magnetic order is undecided, since the lowest states are too close to rank with confidence. The spins lie 8.4 Å or more apart and hardly couple, so they would be paramagnetic at all but the lowest temperatures.", "A distortion to a lower symmetry strains the crystal by up to 0.2% and shifts atoms by up to 0.04 Å, which is averaged out in the structure that is given.", "The electrons with a U may settle in several states, and this is the lowest that a search found in this cell.", "The ground state's band edges weren't searched for again with spin–orbit coupling, so its gap with that may be too wide.", "The crystal has moments on Hf, which has no U, and in our tests on such compounds so narrow a gap in r²SCAN+U was typically a seventh of HSE06's."]}, "run_times": {"this_property": ["r²SCAN+U single point with electric field gradients (64 atoms, 96 k-points, spin-polarised): 3.6 min on 16 vCPUs (Intel Xeon).", "r²SCAN+U single point (64 atoms, 96 k-points, spin-polarised): 3.0 min on 16 vCPUs (Intel Xeon).", "Together these used 1.7 vCPU-hours."]}}